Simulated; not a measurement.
{"formula": "Sr2In7", "space_group": "P-3m1", "property": "relaxed structure and formation energy", "method": {"name": "r²SCAN", "program": "dft", "known_error": "On alloys and other crystals with few anions or none in our tests, it missed measured formation enthalpies by 0.05 eV per atom and volumes by 1.5% on average. Its competing phases and elements may have used any of our builds. Put on one zero, their energies agreed within 0.13 meV per atom in nine of ten, but about one magnetic run in fifty ended in another state."}, "notes": ["A learned potential took the relaxation's first steps, and DFT finished it. No distortion of lower symmetry was looked for, except any that an order of spins or orbitals brings, so the crystal may be unstable against one.", "The hull is built from a list of measured and predicted phases of these elements, in the same method. Most of those were relaxed by a learned potential and then loosely by DFT, which in a few left the potential's cell as it was.", "The states at the Fermi level are averaged over about 0.1 eV.", "A label such as In1 counts that element's sites, in the structure's order.", "The formation energy is relative to fcc Sr (ferromagnetic in r²SCAN, unlike the real metal; the moments lower that metal by about 8 meV per Sr atom) and tetragonal In.", "Our list of phases has no other structure of this formula, so none was compared."], "structure": {"cell": {"a": 6.681, "c": 6.602}, "sites": [["Sr", "2d", "1/3", "2/3", 0.1407], ["In", "1a", 0, 0, 0], ["In", "6i", 0.1787, 0.8213, 0.666]], "relaxed_in": "r²SCAN", "before_relaxation": {"source": "a calculated one from the Open Quantum Materials Database", "space_group": "P-3m1", "cell": {"a": 6.761, "c": 6.627}, "sites": [["Sr", "2d", "1/3", "2/3", 0.1454], ["In", "1a", 0, 0, 0], ["In", "6i", 0.1793, 0.8207, 0.6676]]}}, "values": {"formation_energy_eV_per_atom": -0.426, "energy_above_hull_meV_per_atom": 17, "cohesive_energy_eV_per_atom": 2.69, "band_gap_eV": 0.0, "states_at_fermi_level_per_eV_per_atom": 0.43, "unenhanced_sommerfeld_coefficient_mJ_per_K2_per_mol_of_atoms": 1.01, "density_g_per_cm3": 6.37, "volume_Å3_per_atom": 28.36, "magnetic_order": "none", "dimensions_of_bonding": 3, "is_polar": false, "nearest_neighbours_Å": {"In–In": 3.01, "Sr–In": 3.58}, "neighbours": {"Sr": "15 In at 3.58 to 3.97 Å and 3 Sr at 4.28 Å", "In1": "6 In at 3.02 Å and 6 Sr at 3.97 Å [icosahedron]", "In2": "7 In (5 at 3.01 to 3.10 and 2 at 3.58 Å) and 4 Sr (2 at 3.58, 1 at 3.61 and 1 at 3.90 Å)"}, "lowest_mixture_of_other_formulas": [{"formula": "SrIn4", "space_group": "I4/mmm", "share_of_atoms": 0.833, "formation_energy_eV_per_atom": -0.407, "structure_is_from": "the Materials Project"}, {"formula": "SrIn2", "space_group": "P6_3/mmc", "share_of_atoms": 0.167, "formation_energy_eV_per_atom": -0.621, "structure_is_from": "the Materials Project"}], "energy_above_that_mixture_meV_per_atom": 17}, "notes_on_the_results": {"notes": ["The relaxed crystal is itself among the listed phases, one from OQMD.", "No moments survive from a start with parallel spins."]}, "run_times": {"relaxation_and_ground_state": ["The learned potential PET-MAD, first guess at the structure, which DFT may not use (9 atoms): 13 s on 4 vCPUs (AMD EPYC).", "r²SCAN single point, 4 runs (9 atoms): from 10 s (144 k-points, light settings) to 18 s (486 k-points) on 4 vCPUs (AMD EPYC), summing to 56 s.", "r²SCAN relaxation, 2 runs (9 atoms): 10 s (180 k-points, 5 steps) and 12 s (486 k-points, 3 steps) on 16 vCPUs (AMD EPYC).", "r²SCAN single point with band energies (9 atoms, 180 k-points, bands at 126 k-points): 12 s on 16 vCPUs (AMD EPYC).", "Together these used 14 vCPU-minutes."]}}